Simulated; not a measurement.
{"formula": "Sr4Bi3", "space_group": "I-43d", "property": "surface energy and work function", "of": {"face": "(3 1 0)", "terminations": ["half a plane of Sr, with Bi at 0.33 Å beneath it as cut", "half a plane of Sr, with SrBi2 at 0.89 Å beneath it as cut"]}, "method": {"name": "r²SCAN+rVV10 on a slab", "program": "dft", "known_error": "In our r²SCAN tests, work functions were 0.2 eV too low on average and up to 0.7 (37 faces of 16 crystals), and five elements' mean surface energies within 21% of measurement; compounds' are untested."}, "notes": ["The surface stress is rough: in our test on one face of a metal, it went from 0.8 to 1.9 N/m with the mesh and the thickness.", "The cut leaves half of one plane on each side, and a face that ends in a whole plane can have very different values.", "The cut breaks 14.9 Sr–Bi (3.39 to 3.61 Å) and 4.0 Sr–Sr (3.87 Å) bonds per nm², for the two new faces together.", "The slab's two sides differ, so its energy and stress are their means, and any pair of numbers is in the order of the terminations.", "The slab is bare and stoichiometric. A learned potential (PET-OMat) chose its cut and starting positions, from which r²SCAN+rVV10 relaxed it, with its middle held. A reconstruction may have been missed, and no other thickness was tried.", "The values leave out spin–orbit coupling.", "The remaining notes are on the crystal's structure and ground state.", "A real form can lie above another if it is made at high pressure or temperature. DFT can also misrank two forms, as r²SCAN puts rutile above anatase, and hcp Co above bcc."], "caution": "Some of these results are doubtful; see the notes after them.", "structure": {"cell": {"a": 10.104}, "sites": [["Sr", "16c", 0.0731, 0.0731, 0.0731], ["Bi", "12a", 0.375, 0, 0.25]], "relaxed_in": "r²SCAN+rVV10", "starting_structure": "a measured one from the Crystallography Open Database", "slab": {"atoms": 112, "thickness_A": 12.8, "surface_cell": {"a": 16.75, "b": 20.21, "gamma": 72.5}}}, "values": {"mean_surface_energy_J_per_m2": 0.66, "work_function_eV": [3.43, 3.76], "mean_tensile_surface_stress_averaged_over_directions_N_per_m": 0.3, "outer_atoms_move_out_from_slab_middle_A": [{"Sr": -0.17}, {"Sr": -0.2}]}, "ground_state": {"method": "r²SCAN+rVV10", "program": "dft", "energy_above_hull_meV_per_atom": 22, "magnetic_order": "none"}, "notes_on_the_results": {"notes": ["Relaxing forms new Bi–Bi bonds of 3.09 Å.", "It moves Bi atoms by up to 2.3 Å, so the values are of a face that has rearranged, and may no longer end as it was cut.", "Another cut of this face gives 0.64 J/m², as the mean of its two sides.", "The remaining notes are on the crystal's structure and ground state.", "The crystal lies 22 meV per atom above another structure of this formula, one built by analogy with a form of Sr₄As₃, in space group Pbam.", "Spin–orbit coupling takes the ground state's density of states at the Fermi level from 0.81 to 0.40 per eV per atom. So large a change may come from a sharp peak, and is then unreliable."]}, "run_times": {"this_property": ["The learned potential PET-OMat, first guess at the structure, which DFT may not use (14 atoms): 17 s on 4 vCPUs (Intel Xeon).", "The learned potential PET-OMat, screening and relaxations of candidate slabs, 3 runs (at most 112 atoms): from 53 s (1 face) to 3.7 min (8 faces) on 16 vCPUs (Intel Xeon), summing to 6.3 min.", "r²SCAN+rVV10 relaxation in a fixed cell, 5 runs (cell with vacuum): from 2.3 min (28 atoms, 25 k-points, 5 steps) to 28 min (112 atoms, 6 k-points, 15 steps) on 16 vCPUs (AMD EPYC), summing to 43 min.", "r²SCAN+rVV10 single point, 9 runs: from 66 s (14 atoms, 490 k-points) to 11 min (112 atoms, 12 k-points, cell with vacuum) on 16 vCPUs (AMD EPYC), summing to 32 min.", "r²SCAN+rVV10 single point with band energies (28 atoms, 49 k-points, bands at 20 k-points, cell with vacuum): 3.1 min on 16 vCPUs (AMD EPYC).", "Together these used 22 vCPU-hours.", "These runs were for 5 cuts of its faces together."]}}